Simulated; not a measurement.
{"formula": "Pd6BiSb", "space_group": "Pmma", "property": "orbital make-up of the electronic states", "method": {"name": "r²SCAN, with Löwdin's projections of the states", "program": "our DFT code", "known_error": "In our tests on 61 crystals, our DFT code and VASP agreed within 0.05 eV on a centre and 1 point on a share nine times in ten, but another choice of orbitals often changes a share by 10 to 60% of itself, and typically moves a centre by 0.1 eV, or by 0.3 for an early metal's d and 0.7 for a metal's p."}, "notes": ["Our DFT code projects the states on free atoms' orbitals, made orthogonal by Löwdin's method, and our own script averages over energy, so counts and shares are approximate.", "A shell's centre is the mean energy of the middle 80% of its filled states, over all its element's atoms, and its marks are the means around their 10% and 90% points. Its count includes its share of the bonds, so a formally empty shell has one too.", "Energies are from the Fermi level, and states are counted down to −12 eV, or −17 for Bi 6s, Bi 6p, Sb 5s and Sb 5p. A shell may have gaps between its marks, so its centre is a mean and needn't be a level. Weight in a distant band can pull a mark far out, and the centre too.", "Densities of states are of both spins, and are converged to about 5%, except beside narrow peaks and in dips. Those at the Fermi level are averaged over about 0.1 eV, so beside a steep edge they take in its tail.", "The rest of the states lies in shells that aren't named, such as most elements' outer s, or in no orbital, as between the atoms. Most metals' empty p shells aren't projected on, so their neighbours' counts and shares take in part of that weight.", "These states are calculated without spin–orbit coupling, which would split Bi 6p and Sb 5p."], "structure": {"cell": {"a": 9.357, "b": 5.795, "c": 4.94}, "sites": [["Pd", "2a", 0, 0, 0], ["Pd", "2f", 0.25, 0.5, 0.36], ["Pd", "4h", 0, 0.2435, 0.5], ["Pd", "4k", 0.25, 0.2441, 0.8483], ["Bi", "2b", 0, 0.5, 0], ["Sb", "2e", 0.25, 0, 0.3614]], "relaxed_in": "r²SCAN", "starting_structure": "a calculated one, made by putting other elements into a structure from the Materials Project or the Crystallography Open Database and relaxing it with the learned potential PET-OMat"}, "values": {"filled_shells": {"Pd 4d": {"electrons_per_atom": 9.4, "centre_eV": -2.8, "lower_mark_eV": -4.8, "upper_mark_eV": -1.1}, "Bi 6s": {"electrons_per_atom": 1.7, "centre_eV": -11.42, "lower_mark_eV": -12.4, "upper_mark_eV": -3.1}, "Bi 6p": {"electrons_per_atom": 3.0, "centre_eV": -4.36, "lower_mark_eV": -6.2, "upper_mark_eV": -0.9}, "Sb 5s": {"electrons_per_atom": 1.6, "centre_eV": -10.16, "lower_mark_eV": -11.0, "upper_mark_eV": -2.5}, "Sb 5p": {"electrons_per_atom": 3.2, "centre_eV": -4.55, "lower_mark_eV": -6.2, "upper_mark_eV": -1.0}}, "states_at_the_fermi_level_per_eV_per_atom": 0.51, "mean_states_per_eV_per_atom_in_ranges_from_the_fermi_level": {"−1.5 to 0 eV": 0.95, "−0.3 to 0 eV": 0.49, "0 to 0.3 eV": 0.48, "0 to 1.5 eV": 0.38}, "shares_at_the_fermi_level_percent": {"Pd 4d": 57, "Sb 5p": 12, "Bi 6p": 11, "Sb 5s": 4, "Bi 6s": 3, "the rest": 13}, "states_at_the_fermi_level_per_eV_per_atom_of_its_element": {"Pd 4d": 0.39, "Bi 6s": 0.13, "Bi 6p": 0.47, "Sb 5s": 0.17, "Sb 5p": 0.49}}, "ground_state": {"method": "r²SCAN", "program": "our DFT code", "energy_above_hull_meV_per_atom": 27, "magnetic_order": "none"}, "notes_on_the_results": {"notes": ["Within 1.5 eV of the Fermi level the density of states, per eV and atom and averaged over about 0.1 eV, is highest (2.02) at −1.05 eV. It stays above half of that from −1.23 to −0.73 eV. Within 1.5 eV of the Fermi level it is lowest (0.29) at the upper end of that range."]}, "run_times": {"this_property": ["Our DFT code, r²SCAN single point with density of states (16 atoms, 168 k-points, 1,092-point k-mesh for the density of states): 71 s on 16 vCPUs (Intel Xeon)."]}}